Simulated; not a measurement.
{"formula": "LiGaSnSe4", "space_group": "I-4", "property": "Mössbauer parameters", "of": {"nucleus": "119Sn"}, "method": {"name": "r²SCAN+rVV10", "program": "dft", "known_error": "In our tests its isomer shifts missed 27 measured ones by 0.12 mm/s on average, and its splittings were typically a quarter off, and too large for tin(II)."}, "notes": ["The parameters are for atoms at rest. Velocities are for the γ ray of 23.87 keV. The splitting has the sign of eQVzz, for the excited level's tabulated quadrupole moment Q of −132 mb (Stone, IAEA, INDC(NDS)-0833, 2021).", "The isomer shift is against CaSnO₃ or SnO₂, from the density at the nucleus by a straight line that is fitted to the measured shifts of 27 sites. How well it ranks similar crystals hasn't been tested.", "Spin–orbit coupling is left out, which can move the gradients at and beside Sn. In our tests it moved some heavy elements' by next to nothing, and Bi's in Bi₂Se₃ by over half.", "The remaining notes are on the crystal's structure and ground state.", "The gap in r²SCAN+rVV10 is typically 20 to 30% too narrow, by our tests.", "With spin–orbit coupling a gap in r²SCAN+rVV10 is usually too narrow, so it needn't be nearer the real one than the gap without."], "structure": {"cell": {"a": 5.821, "c": 10.772}, "sites": [["Li", "2a", 0, 0, 0], ["Ga", "2c", 0, 0.5, 0.25], ["Sn", "2b", 0, 0, 0.5], ["Se", "8g", 0.245, 0.2547, 0.639]], "relaxed_in": "r²SCAN+rVV10", "starting_structure": "a calculated one, made by putting other elements into a structure from the Materials Project or the Crystallography Open Database and relaxing it with the learned potential PET-OMat"}, "values": {"sites": {"Sn": {"isomer_shift_mm_per_s": 1.58, "quadrupole_splitting_mm_per_s": 0.02, "Vzz_1e21_V_per_m2": -0.28, "asymmetry": 0, "Vzz_axis": "along c"}}}, "ground_state": {"method": "r²SCAN+rVV10", "program": "dft", "energy_above_hull_meV_per_atom": 25, "magnetic_order": "none"}, "notes_on_the_results": {"notes": ["By Löwdin's projections, Sn's valence shell holds 1.25 s and 2.03 p electrons, of which the p orbital along the axis of Vzz holds 0.67 electrons, and the two across it 0.68 each on average. These counts move charge from anions to cations, so they compare only between sites with like neighbours, and to about 0.03 electron. In our tests an imbalance of under 0.2 electron followed the gradient poorly. In a few test crystals an s electron was worth about +3.6 mm/s of shift, and a p electron −0.4."]}, "run_times": {"this_property": ["r²SCAN+rVV10 single point with electric field gradients (7 atoms, 200 k-points): 29 s on 4 vCPUs (Intel Xeon).", "r²SCAN+rVV10 single point (7 atoms, 200 k-points): 45 s on 4 vCPUs (Intel Xeon).", "Together these used 4.9 vCPU-minutes."]}}